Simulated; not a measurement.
{"formula": "LaSi2", "space_group": "I4_1/amd", "property": "relaxed structure and ground state", "method": {"name": "B3LYP", "program": "dft", "in_general": "The crystal is relaxed with density functional theory in a plane-wave PAW code, using B3LYP, a hybrid functional that was fitted to molecules, with a fifth of exact exchange, with spin. DFT starts from a learned potential's guess (PET-MAD or PET-OMat) where that lies near the starting structure, and from the starting structure too where the guess goes far. A few collinear magnetic orders are tried wherever a moment survives, and the relaxation keeps the starting symmetry unless such an order lowers it. All this is at 0 K, for perfectly ordered crystals, without zero-point energy, spin–orbit coupling, a Hubbard U or long-range dispersion forces. Here r²SCAN relaxes each crystal first and searches its magnetic orders. B3LYP then relaxes it again on a coarser k-mesh, and its energy is corrected to the usual mesh by the change that r²SCAN shows between the two. In HSE06, where we tested it, that leaves an error of about 2 meV per atom in an insulator, and up to 20 in a metal. Where both functionals give a crystal no moments and a gap of over 0.15 eV, and r²SCAN shows that the coarser mesh displaces its structure, that is corrected in the same way."}, "notes": ["B3LYP began from r²SCAN's result, and ran on a coarser k-mesh. Its energy is corrected to the usual mesh by the change that r²SCAN shows between the two, which in a metal leaves it uncertain by 5 to 20 meV per atom."], "values": {"volume_Å3_per_atom": 22.75, "density_g_per_cm3": 4.75, "formation_energy_eV_per_atom": -0.537, "band_gap_eV": 0.0, "magnetic_order": "none"}, "structure": {"origin_choice": 2, "cell": {"a": 4.484, "c": 13.577}, "sites": [["La", "4a", 0, 0.75, 0.125], ["Si", "8e", 0, 0.25, 0.2885]], "relaxed_in": "B3LYP", "starting_structure": "a calculated one from the Materials Project", "before_relaxation": {"space_group": "I4_1/amd", "origin_choice": 2, "cell": {"a": 4.388, "c": 13.61}, "sites": [["La", "4a", 0, 0.75, 0.125], ["Si", "8e", 0, 0.25, 0.2892]]}}, "notes_on_the_results": {"notes": ["Relaxed LaSi₂: space group I4_1/amd, 6 atoms in the primitive cell, 22.75 Å³ per atom, 4.75 g/cm³", "Neighbours: La has 12 Si (4 at 3.16 and 8 at 3.38 Å). Si has 3 Si (1 at 2.35 and 2 at 2.47 Å) and 6 La (2 at 3.16 and 4 at 3.38 Å).", "Formation energy: −0.537 eV per atom, from double hcp La (space group P6_3/mmc) and Si (space group Fd-3m).", "Magnetism: no moments. No lower state with moments came from a search in r²SCAN.", "r²SCAN had relaxed the crystal to 21.86 Å³ per atom.", "Band gap (B3LYP): none, so it is a metal."]}, "run_times": {"this_calculation": ["r²SCAN single point, 7 runs (6 atoms): from 5 s (64 k-points, spin-polarised) to 13 s (800 k-points) on 4 vCPUs, summing to 59 s.", "r²SCAN relaxation (6 atoms, 288 k-points, 8 steps): 21 s on 4 vCPUs (Intel Xeon).", "r²SCAN relaxation (6 atoms, 800 k-points, 5 steps): 9 s on 16 vCPUs (AMD EPYC).", "B3LYP relaxation (6 atoms, 147 k-points, 5 steps): 11 min on 16 vCPUs (Intel Xeon).", "Together these used 3.0 vCPU-hours."]}}